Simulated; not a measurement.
{"formula": "YInMo2O8", "space_group": "P-3m1", "property": "relaxed structure and formation energy", "method": {"name": "r²SCAN+U (U = 2.7 eV on Mo)", "program": "dft", "known_error": "On oxides and halides with a U in our tests, it missed measured formation enthalpies by 0.03 eV per atom and volumes by 1% on average. Its competing phases and elements may have used any of our builds. Put on one zero, their energies agreed within 0.13 meV per atom in nine of ten, but about one magnetic run in fifty ended in another state."}, "notes": ["A learned potential took the relaxation's first steps, and DFT finished it. No distortion of lower symmetry was looked for, except any that an order of spins or orbitals brings, so the crystal may be unstable against one.", "The hull is built from a list of measured and predicted phases of these elements, in the same method. Most of those were relaxed by a learned potential and then loosely by DFT, which in a few left the potential's cell as it was.", "The energies of the metals with a U, and of O₂, F₂ and Cl₂, each have a shift that is fitted to measured formation enthalpies.", "A label such as O1 counts that element's sites, in the structure's order.", "Our list of phases has no other structure of this formula, so none was compared.", "In our tests on oxides, the gap in r²SCAN with a U missed measured ones by 0.5 eV on average, and was about as often too wide as too narrow."], "values": {"formation_energy_eV_per_atom": -2.285, "energy_above_hull_meV_per_atom": 161, "band_gap_eV": 3.34, "gap_is_direct": true, "least_direct_gap_eV": 3.34, "density_g_per_cm3": 3.78, "volume_Å3_per_atom": 19.17, "magnetic_order": "none", "dimensions_of_bonding": 3, "is_polar": false, "nearest_neighbours_Å": {"Mo–O": 1.72, "Y–O": 2.24, "In–O": 2.92}, "neighbours": {"Y": "6 O at 2.24 Å [YO₆ octahedron, angles 86 to 94°]", "In": "12 O (6 at 2.92 and 6 at 3.45 Å)", "Mo": "4 O (1 at 1.72 and 3 at 1.78 Å) [MoO₄ tetrahedron]", "O1": "1 Mo at 1.72 Å and 3 In at 3.45 Å", "O2": "1 Mo at 1.78 Å, 1 Y at 2.24 Å and 1 In at 2.92 Å"}, "shortest_distances_of_other_pairs_Å": {"Y–In": 3.72, "In–Mo": 3.87, "Y–Mo": 3.97}, "lowest_mixture_of_other_formulas": [{"formula": "Y2Mo3O12", "space_group": "P-42_1m", "share_of_atoms": 0.354, "formation_energy_eV_per_atom": -2.624, "structure_is_from": "the Materials Project"}, {"formula": "YMoO4", "space_group": "C2/c", "share_of_atoms": 0.25, "formation_energy_eV_per_atom": -2.911, "structure_is_from": "Alexandria"}, {"formula": "In2O3", "space_group": "Ia-3", "share_of_atoms": 0.208, "formation_energy_eV_per_atom": -1.94, "structure_is_from": "the Materials Project"}, {"formula": "MoO2", "space_group": "P4_2/mnm", "share_of_atoms": 0.188, "formation_energy_eV_per_atom": -2.052, "structure_is_from": "the Materials Project"}], "energy_above_that_mixture_meV_per_atom": 161}, "structure": {"cell": {"a": 5.978, "c": 7.432}, "sites": [["Y", "1a", 0, 0, 0], ["In", "1b", 0, 0, 0.5], ["Mo", "2d", "1/3", "2/3", 0.2643], ["O", "2d", "1/3", "2/3", 0.4956], ["O", "6i", 0.1702, 0.8298, 0.1868]], "relaxed_in": "r²SCAN+U (U = 2.7 eV on Mo)", "before_relaxation": {"source": "a calculated one from the Open Quantum Materials Database", "space_group": "P-3m1", "cell": {"a": 5.951, "c": 7.325}, "sites": [["Y", "1a", 0, 0, 0], ["In", "1b", 0, 0, 0.5], ["Mo", "2d", "1/3", "2/3", 0.2713], ["O", "2d", "1/3", "2/3", 0.5091], ["O", "6i", 0.1685, 0.8315, 0.1914]]}}, "notes_on_the_results": {"notes": ["Through its 6 O, Y shares faces with 2 In, and corners with 6 Mo. Through its 12 O, In shares faces with 2 Y, and edges with 6 In and 6 Mo. Through its 4 O, Mo shares edges with 3 In, and corners with 3 Y.", "The formation energy is relative to hcp Y (ferromagnetic in r²SCAN, unlike the real metal; the moments lower that metal by about 40 meV per Y atom), tetragonal In, Mo's fitted energy and O₂'s fitted energy.", "No moments survive from a start with parallel spins.", "Occupations of the d shells' natural orbitals, out of 1 for each spin, with U = 2.7 eV on Mo: Mo, 0.40 × 3, 0.38 × 2 in both spins.", "The band gap is direct, at A."]}, "run_times": {"relaxation_and_ground_state": ["The learned potential PET-MAD, first guess at the structure, which DFT may not use (12 atoms): 20 s on 4 vCPUs (AMD EPYC).", "r²SCAN+U single point, 2 runs (12 atoms): 9 s (36 k-points, spin-polarised) and 14 s (240 k-points) on 4 vCPUs (AMD EPYC).", "r²SCAN+U relaxation (12 atoms, 36 k-points, 6 steps): 16 s on 4 vCPUs (AMD EPYC).", "r²SCAN+U single point with band energies, 5 runs (12 atoms, 240 k-points): from 14 s (bands at 16 k-points) to 17 s (bands at 39 k-points) on 4 vCPUs (AMD EPYC), summing to 74 s.", "Together these used 8.9 vCPU-minutes."]}}